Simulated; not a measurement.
{"material": "amorphous As₁₉Sb₁₂Si₉Se₄₁.₄Te₁₈.₆", "family": "chalcogenide glasses", "design": {"Ge": 0, "As": 19, "Sb": 12, "Si": 9, "Ga": 0, "chalcogens": {"Se": 69, "Te": 31}}, "nominal_atomic_percent": {"As": 19, "Sb": 12, "Si": 9, "Se": 41.4, "Te": 18.6}, "method": "One small cell of this glass, which a learned potential quenched from the melt. r²SCAN-D3 in the DFT code relaxed the atoms without spin, in a cell whose volume the potential had set, and HSE06 was run on the result. A gap lies between a cell's highest filled and lowest empty levels at Γ. The gap without tail states leaves about four orbitals per hundred atoms out of each band. The formation energy is from the elements' crystals, with no correction. The quench is many orders of magnitude faster than any real melt's, and the glass has no hydrogen or pores, so a deposited film may be denser or lighter. This composition may crystallise or unmix when it is really melted. In tests r²SCAN-D3 lowered the potential's resting cells by 20 to 75 meV/atom, so the potential's structures are approximate. No glass with Sb and without Ge was compared with measurements. In such selenides this potential has given Sb four Se at 2.72 Å, where measured Ge–Ga–Sb–Se glasses have three at 2.58 Å, so this network may be its artefact.", "check_against_measurements": "None of these values has been checked against measurements.", "atoms_in_the_cell": {"As": 15, "Sb": 9, "Se": 33, "Si": 8, "Te": 15}, "shows_crystalline_order": false, "formation_energy_ev_per_atom": -0.12, "r2scan_gap_ev": 0.465, "r2scan_gap_without_tail_states_ev": 1.422, "hse06_gap_ev": 0.793, "hse06_gap_without_tail_states_ev": 1.844, "relaxation": {"converged": true, "steps": 12, "energy_change_ev": -1.487, "largest_force_left_ev_per_angstrom": 0.03}, "structure_from_the_learned_potential": {"cubic_cell_side_angstrom": 13.716, "positions_angstrom": {"As": [[4.803, 5.86, 5.12], [10.533, 2.207, 7.876], [2.56, 11.854, 5.207], [11.697, 0.438, 9.262], [3.086, 6.033, 3.308], [1.905, 8.208, 7.347], [8.866, 5.305, 8.318], [12.797, 8.79, 10.478], [6.965, 6.091, 3.924], [10.431, 9.431, 1.87], [6.989, 0.826, 7.686], [2.406, 8.415, 11.77], [13.518, 10.688, 8.985], [10.686, 0.326, 6.156], [8.362, 3.21, 5.302]], "Sb": [[1.557, 2.129, 12.626], [9.853, 5.649, 1.282], [13.656, 7.014, 1.302], [8.849, 8.52, 9.833], [5.908, 7.019, 1.599], [5.495, 5.619, 11.172], [0.94, 2.621, 7.903], [8.204, 11.117, 13.013], [3.146, 2.307, 4.784]], "Se": [[10.432, 12.497, 7.97], [7.317, 3.765, 10.869], [1.803, 6.113, 12.292], [0.159, 3.64, 10.196], [2.912, 0.88, 0.796], [5.567, 12.259, 0.613], [6.332, 11.308, 5.286], [3.214, 10.574, 3.256], [13.378, 2.916, 0.525], [4.951, 1.098, 11.291], [7.43, 1.842, 0.409], [3.155, 3.726, 2.576], [3.137, 11.925, 11.775], [11.598, 6.77, 13.447], [7.01, 6.821, 8.531], [7.216, 3.804, 3.248], [6.302, 9.759, 11.762], [3.77, 4.627, 9.403], [5.043, 0.776, 3.856], [3.385, 8.998, 0.242], [0.566, 6.69, 8.708], [0.081, 0.177, 8.132], [9.921, 7.472, 3.14], [4.711, 0.008, 7.571], [8.309, 13.124, 11.353], [9.593, 10.955, 3.589], [4.892, 8.187, 5.791], [13.692, 0.127, 12.053], [0.35, 9.527, 12.358], [4.717, 4.222, 13.307], [10.495, 2.438, 11.9], [7.907, 6.746, 13.65], [6.689, 9.343, 2.438]], "Si": [[4.606, 10.661, 12.974], [6.128, 2.677, 12.445], [5.165, 9.709, 4.096], [1.741, 5.342, 10.149], [4.177, 13.53, 13.007], [9.099, 0.885, 12.875], [4.711, 12.898, 5.43], [12.132, 1.365, 13.145]], "Te": [[10.685, 13.583, 0.852], [10.239, 6.58, 6.419], [10.693, 10.29, 11.394], [8.209, 0.509, 5.191], [9.927, 9.178, 7.277], [12.918, 5.085, 3.255], [2.393, 10.315, 8.891], [6.366, 3.272, 7.019], [1.09, 5.942, 5.053], [13.461, 9.542, 6.629], [10.357, 6.205, 10.3], [12.994, 9.502, 2.534], [11.805, 12.041, 4.196], [1.246, 0.227, 4.24], [12.333, 3.601, 6.618]]}}, "structure_relaxed_by_dft": {"cubic_cell_side_angstrom": 13.716, "positions_angstrom": {"As": [[4.763, 5.989, 5.039], [10.526, 2.258, 8.08], [2.464, 12.034, 5.359], [11.615, 0.427, 9.373], [2.973, 6.004, 3.31], [1.799, 8.076, 7.377], [8.742, 5.17, 8.494], [12.66, 8.919, 10.625], [6.926, 6.199, 3.797], [10.695, 9.383, 1.83], [7.189, 0.991, 7.582], [2.289, 8.35, 11.749], [13.529, 10.618, 8.913], [10.76, 0.479, 6.187], [8.524, 3.472, 5.383]], "Sb": [[1.669, 1.987, 12.862], [9.766, 5.705, 1.052], [13.634, 6.971, 1.457], [8.642, 8.653, 9.148], [5.805, 6.78, 1.425], [5.555, 5.632, 11.211], [0.924, 2.616, 8.041], [8.465, 11.049, 12.665], [3.324, 2.453, 4.892]], "Se": [[10.458, 12.557, 7.923], [7.299, 3.718, 10.906], [1.906, 6.031, 12.456], [0.296, 3.57, 10.413], [2.974, 0.601, 0.974], [5.714, 12.087, 0.534], [6.234, 11.33, 5.211], [3.028, 10.769, 3.313], [13.485, 2.753, 0.766], [4.97, 1.061, 11.402], [7.457, 1.796, 0.488], [3.14, 3.723, 2.627], [3.227, 11.877, 11.746], [11.727, 6.74, 13.422], [6.851, 6.668, 8.624], [7.463, 3.914, 3.301], [6.473, 9.855, 11.378], [3.808, 4.726, 9.381], [5.139, 0.866, 3.932], [3.634, 8.863, 0.018], [0.557, 6.688, 8.966], [0.114, 0.231, 8.338], [9.742, 7.481, 2.94], [4.94, 0.028, 7.62], [8.346, 13.268, 11.305], [9.669, 10.919, 3.407], [4.836, 8.284, 5.758], [0.001, 0.061, 12.174], [0.35, 9.558, 12.495], [4.725, 4.171, 13.373], [10.595, 2.475, 12.119], [7.805, 6.913, 13.47], [6.337, 9.231, 2.331]], "Si": [[4.803, 10.59, 12.771], [6.142, 2.65, 12.552], [4.965, 9.806, 4.04], [1.81, 5.293, 10.286], [4.248, 13.431, 13.086], [9.174, 0.889, 12.969], [4.683, 12.974, 5.474], [12.196, 1.284, 13.327]], "Te": [[10.646, 13.509, 0.965], [9.775, 6.037, 6.155], [10.766, 10.8, 10.883], [8.304, 0.528, 5.17], [9.165, 8.73, 6.364], [12.821, 5.048, 3.412], [2.402, 10.232, 8.801], [6.424, 3.43, 6.954], [1.049, 5.879, 5.144], [13.271, 9.239, 6.663], [10.342, 6.623, 10.033], [13.122, 9.4, 2.82], [11.732, 12.165, 4.232], [1.271, 0.495, 4.517], [12.354, 3.674, 6.866]]}}, "run_times": ["a learned potential's quench at 0.5 K/ps in LAMMPS, 4 melts to a run, 4 runs (399 to 401 atoms): 4,004 to 7,895 s each on 4 vCPUs (AMD EPYC, Intel Xeon).", "a learned potential's quench of 6 small cells in LAMMPS (79 atoms): 246 s on 4 vCPUs (AMD EPYC).", "r²SCAN-D3 relaxation, 6 runs (78 to 82 atoms): 124 to 296 s each on 16 vCPUs (AMD EPYC).", "r²SCAN-D3 single point, 6 runs (78 to 82 atoms): 8 to 16 s each on 16 vCPUs (AMD EPYC).", "HSE06 single point, 6 runs (78 to 82 atoms): 30 to 124 s each on 16 vCPUs (AMD EPYC, Intel Xeon)."]}